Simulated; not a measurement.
{"formula": "C12H16BrFN2Pd", "space_group": "P-1", "property": "refractive index and optical absorption", "method": {"name": "r²SCAN+rVV10 by independent particles, moved to HSE06's gap, without excitons, local fields, phonons or spin–orbit coupling", "program": "dft", "known_error": "In our tests on three crystals of molecules or rare-gas atoms the refractive index was 6 to 9% too high, partly because their relaxed cells are denser than the measured ones."}, "notes": ["If this gap lies between the filled and the empty d levels of Pd, excitations within that shell can absorb light far below it.", "The onsets rest on HSE06's gap, which is too narrow in such crystals, and leave out excitons, which lower a real edge and so take back much of that error, or reverse it. In our two tests, that gap lay 0.3 and 0.4 eV above the measured edge of absorption.", "Coordinates of k are in the reciprocal axes of the conventional cell.", "The remaining notes are on the crystal's structure and ground state.", "In a crystal of molecules, the gap in r²SCAN+rVV10 was typically 35 to 45% narrower than by G₀W₀ in our tests."], "values": {"refractive_index_at_long_wavelengths": 1.76, "electronic_permittivity": 3.1, "refractive_index_at_589_nm": 1.8, "refractive_index_at_589_nm_by_polarisation": {"at 46° from a": 1.6, "at 48° from c": 1.88, "at 27° from b": 1.91}, "birefringence_at_long_wavelengths": 0.28, "birefringence_at_589_nm": 0.319, "abbe_number": 26, "onset_of_direct_absorption_at_1_per_μm_eV": 4.57, "onset_above_band_gap_eV": 0.15, "onset_of_direct_absorption_at_10_per_μm_eV": 4.76, "direct_absorption_at_589_nm_per_μm": 0, "efficiency_of_an_ideal_solar_cell_0.5_μm_thick_by_direct_absorption_percent": 0.0}, "structure": {"cell": {"a": 5.184, "b": 9.992, "c": 13.522, "alpha": 81.05, "beta": 81.4, "gamma": 75.94}, "sites": [["N", "2i", 0.1506, 0.3491, 0.3414], ["N", "2i", 0.2749, 0.3346, 0.9558], ["H", "2i", 0.0729, 0.7295, 0.4772], ["H", "2i", 0.0477, 0.1193, 0.4611], ["H", "2i", 0.093, 0.0732, 0.2178], ["H", "2i", 0.1272, 0.3545, 0.0145], ["H", "2i", 0.1968, 0.9483, 0.906], ["H", "2i", 0.2085, 0.1449, 0.5616], ["H", "2i", 0.2567, 0.6325, 0.3024], ["H", "2i", 0.2155, 0.4528, 0.5], ["H", "2i", 0.2906, 0.1234, 0.0159], ["H", "2i", 0.3279, 0.7845, 0.6722], ["H", "2i", 0.3657, 0.8975, 0.558], ["H", "2i", 0.4402, 0.3579, 0.9753], ["H", "2i", 0.4671, 0.0947, 0.3387], ["H", "2i", 0.4665, 0.8482, 0.0868], ["H", "2i", 0.4756, 0.5752, 0.5796], ["H", "2i", 0.4867, 0.3192, 0.5382], ["Pd", "2i", 0.1211, 0.4631, 0.8331], ["C", "2i", 0.0195, 0.291, 0.8108], ["C", "2i", 0.0467, 0.4228, 0.2764], ["C", "2i", 0.0619, 0.9724, 0.2089], ["C", "2i", 0.1012, 0.0411, 0.8602], ["C", "2i", 0.1062, 0.1965, 0.4965], ["C", "2i", 0.151, 0.7218, 0.2564], ["C", "2i", 0.1429, 0.1704, 0.8707], ["C", "2i", 0.1855, 0.8526, 0.2648], ["C", "2i", 0.295, 0.27, 0.4227], ["C", "2i", 0.3234, 0.1857, 0.9429], ["C", "2i", 0.3866, 0.374, 0.4733], ["C", "2i", 0.467, 0.8358, 0.6207], ["Br", "2i", 0.2905, 0.6615, 0.8781], ["F", "2i", 0.3482, 0.8635, 0.3321]], "relaxed_in": "r²SCAN+rVV10", "starting_structure": "a measured one from the Crystallography Open Database"}, "ground_state": {"method": "r²SCAN+rVV10", "program": "dft", "energy_above_hull_meV_per_atom": 213, "magnetic_order": "none"}, "notes_on_the_results": {"notes": ["Every transition is moved up by 1.04 eV, which makes the least direct gap 4.48 eV, as in HSE06. The band gap in HSE06 is 4.42 eV, and without phonons nothing is absorbed between the two.", "The transition across r²SCAN+rVV10's least direct gap, at the zone-boundary point k = (0, 0, 0.5), is weak: its Kane energy 2|p|²/m is 0.03 eV, as a mean over polarisations. The first transition at that point whose mean Kane energy is 1 eV or more lies 0.34 eV higher.", "Some polarisation reaches 1 per μm at 4.54 eV, and at 4.95 eV all of them do, a spread of 0.41 eV. The first polarisation lies at 24° from b and the last at 21° from c, 82° apart. In between, the strongest absorption falls back to 1.9 per μm, at 4.70 eV.", "Up to 11 eV, the mean ε₂, smoothed by 0.1 eV, has peaks of 4.3 at 6.0 eV, 2.1 at 7.3 eV and 2.6 at 7.9 eV.", "The remaining notes are on the crystal's structure and ground state.", "Its volume ends 5% smaller than in the measured structure from which it began. The calculation leaves out thermal and zero-point expansion."]}, "run_times": {"this_property": ["HSE06 single point with band energies (66 atoms, 8 k-points, bands at 6 k-points): 48 s on 32 vCPUs (Intel Xeon).", "r²SCAN+rVV10 single point with independent-particle optics (66 atoms, 30 k-points, 277 bands, k·p interpolation between the k-points): 78 s on 16 vCPUs (Intel Xeon).", "r²SCAN+rVV10 single point with independent-particle optics (66 atoms, 30 k-points, 1 k-point for the optics, 103 empty bands): 48 s on 16 vCPUs (Intel Xeon).", "Together these used 59 vCPU-minutes."]}}